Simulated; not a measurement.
{"formula": "Ta3Sn", "space_group": "Pm-3n", "property": "core-level shift in X-ray photoemission", "of": {"line": "Sn 3d", "reference": "white tin, in space group 141"}, "method": {"name": "r²SCAN without spin–orbit coupling, with a core electron lifted to the Fermi level on one atom in a supercell of 32 atoms, and the valence electrons relaxed (ΔSCF). Our own script subtracts the reference crystal's result", "program": "VASP 6.6.1", "known_error": "In our tests on 43 lines of metals it missed the measured shifts by 0.3 eV on average, and Pd's and Pt's in intermetallics were about 0.6 too high."}, "notes": ["A positive shift is a higher binding energy than the reference's. The initial-state part is from the level's depth in the ground state, and the screening part is positive where the hole is screened less well than in the reference. Satellites, vibrations and surfaces are left out.", "The level's depth is from the crystal's own cell, and the screening part from two runs of the supercell with the same settings, with the hole and without. There the hole's atom is a species of its own, and the others may have softer PAW files.", "The reference was calculated at its measured structure."], "values": {"binding_energy_from_the_fermi_level_eV": 484.51, "binding_energy_shift_eV": -0.39, "initial_state_part_eV": -0.63, "screening_part_eV": 0.24, "counted_from": "the Fermi level", "reference_counted_from": "the Fermi level"}, "structure": {"cell": {"a": 5.293}, "sites": [["Ta", "6c", 0.25, 0, 0.5], ["Sn", "2a", 0, 0, 0]], "relaxed_in": "r²SCAN", "starting_structure": "a measured one from the Crystallography Open Database"}, "ground_state": {"method": "r²SCAN", "program": "our DFT code", "energy_above_hull_meV_per_atom": 0, "magnetic_order": "none"}, "run_times": {"this_property": ["VASP, r²SCAN ground state with its core levels, 2 runs: 33 s (8 atoms, 686 k-points) and 51 s (2 atoms, 4,320 k-points) on 16 vCPUs.", "VASP, r²SCAN ΔSCF core-level binding energy from a ground state and a core-hole run, 2 runs (32 atoms): 2.8 min (3×3×3 k-mesh) and 7.8 min (4×4×4 k-mesh) on 16 vCPUs (AMD EPYC).", "Together these used 3.2 vCPU-hours.", "Its runs, timed or not, include those on its reference."]}}